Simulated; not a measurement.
{"formula": "UBr3Cl", "space_group": "C2/m", "property": "magnetic ground state among collinear orders", "method": {"name": "r²SCAN+rVV10", "program": "dft", "known_error": "On compounds of Ce, Yb and the actinides in our tests, it told rightly whether a magnet has a net moment or is an antiferromagnet in 29 of 41, and gave moments to 30 of 43 that have no magnetic order. Its competing phases and elements may have used any of our builds. Put on one zero, their energies agreed within 0.13 meV per atom in nine of ten, but about one magnetic run in fifty ended in another state."}, "notes": ["The moments are spins alone, and a site's is that within a sphere whose radius is about 0.4 of its atom's shortest bond.", "A label such as Br1 counts that element's sites, in the structure's order.", "The values with spin–orbit coupling rest on a further run, with no atom moved and the spins started along c. All the others leave it out. A small change in an actinide's spin doesn't show that the coupling matters little.", "A partly filled 5f shell has several states in r²SCAN, and a calculation can end in one that is up to 0.1 eV per atom above the lowest, with another gap and another ranking of the magnetic orders.", "The moments on uranium are the spins alone, without the orbital moment, which opposes the spin and is usually as large or larger. The real moments on uranium, and their order, may be quite different, or they may vanish.", "r²SCAN puts the filled 5f levels of uranium too high and the empty ones too low, so the real gap may be much wider than r²SCAN's, as it was by 1.5 to 2 eV in our tests of three dioxides.", "With spin–orbit coupling a gap in r²SCAN+rVV10 is usually too narrow, so it needn't be nearer the real one than the gap without."], "caution": "Some of these results are doubtful; see the notes after them.", "structure": {"cell": {"a": 10.831, "b": 8.806, "c": 6.953, "beta": 96.14}, "sites": [["U", "4i", 0.1938, 0, 0.439], ["Br", "4i", 0.328, 0, 0.1423], ["Br", "8j", 0.1308, 0.3067, 0.3282], ["Cl", "4i", 0.0586, 0, 0.7376]], "relaxed_in": "r²SCAN+rVV10", "starting_structure": "a calculated one, made by putting other elements into a structure from the Materials Project or the Crystallography Open Database and relaxing it with the learned potential PET-OMat"}, "values": {"magnetic_order": "ferromagnetic", "kind_of_order_is_decided_in_this_method": false, "net_moment_μB_per_formula_unit": 2.0, "magnetisation_T": 0.14, "site_moments_μB": {"U": 1.92, "Br1": -0.06}, "with_spin_orbit": {"sizes_of_spin_moments_μB": {"U": 1.81}, "net_spin_moment_μB_per_formula_unit": 1.91}, "without_it_on_the_same_k_points": {"sizes_of_spin_moments_μB": {"U": 1.92}, "net_spin_moment_μB_per_formula_unit": 2.0}, "list_of_orders": [{"order": "spins opposed in none of the U–U pairs at 4.37 Å, none at 4.62 Å and all at 6.95 Å", "energy_meV_per_magnetic_atom": -0.2}, {"order": "parallel spins", "energy_meV_per_magnetic_atom": 0}, {"order": "spins opposed in none of the U–U pairs at 4.37 Å, half at 4.62 Å and none at 6.95 Å", "energy_meV_per_magnetic_atom": 0.5}, {"order": "spins opposed in none of the U–U pairs at 4.37 Å, half at 4.62 Å and all at 6.95 Å", "energy_meV_per_magnetic_atom": 0.5}, {"order": "spins opposed in all of the U–U pairs at 4.37 Å, none at 4.62 Å and all at 6.95 Å", "energy_meV_per_magnetic_atom": 3.2}]}, "ground_state": {"method": "r²SCAN+rVV10", "program": "dft", "energy_above_hull_meV_per_atom": 17}, "notes_on_the_results": {"notes": ["By their coarse meshes of k-points, the list's energies can be several meV off.", "The magnetic order is undecided, since the lowest states are too close to rank with confidence. One of them has opposed spins and no net moment, and the values are for another.", "No state is clearly lower than this one, of those found from 18 collinear starts. The list's distances and energies, per U, are from rougher runs with fewer k-points, on the structure relaxed from parallel spins. With the full k-points, and relaxed only where that promised a gain, the best other state lies 0.2 meV per U lower. That is so slight that parallel spins are shown by convention. The gap depends on the order: in r²SCAN+rVV10 and on the same k-points, another state, with opposed spins and no net moment, has a gap that is 0.06 eV wider. In the rougher runs, an opposed order at +1.2 meV per U has a gap in r²SCAN+rVV10 that is 0.21 eV wider than parallel spins'. The list leaves out further states, from +1.2 up."]}}